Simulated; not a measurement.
{"formula": "ZrAgAl", "space_group": "P-6m2", "property": "relaxed structure and formation energy", "method": {"name": "r²SCAN", "program": "dft", "known_error": "On alloys and other crystals with few anions or none in our tests, it missed measured formation enthalpies by 0.05 eV per atom and volumes by 1.5% on average. Its competing phases and elements may have used any of our builds. Put on one zero, their energies agreed within 0.13 meV per atom in nine of ten, but about one magnetic run in fifty ended in another state."}, "notes": ["A learned potential took the relaxation's first steps, and DFT finished it. No distortion of lower symmetry was looked for, except any that an order of spins or orbitals brings, so the crystal may be unstable against one.", "The hull is built from a list of measured and predicted phases of these elements, in the same method. Most of those were relaxed by a learned potential and then loosely by DFT, which in a few left the potential's cell as it was.", "In our tests the cohesive energies of 22 transition metals missed by 0.4 eV per atom on average, and a compound carries its elements' errors in proportion.", "The states at the Fermi level are averaged over about 0.1 eV.", "The formation energy is relative to ω-Zr (lower in r²SCAN than its usual form), fcc Ag and fcc Al."], "structure": {"cell": {"a": 4.508, "c": 3.174}, "sites": [["Zr", "1a", 0, 0, 0], ["Ag", "1d", "1/3", "2/3", 0.5], ["Al", "1f", "2/3", "1/3", 0.5]], "relaxed_in": "r²SCAN", "before_relaxation": {"source": "a calculated one from the Alexandria database", "space_group": "P-6m2", "cell": {"a": 4.553, "c": 3.155}, "sites": [["Zr", "1a", 0, 0, 0], ["Ag", "1d", "1/3", "2/3", 0.5], ["Al", "1f", "2/3", "1/3", 0.5]]}}, "values": {"formation_energy_eV_per_atom": -0.323, "energy_above_hull_meV_per_atom": 47, "cohesive_energy_eV_per_atom": 4.37, "band_gap_eV": 0.0, "states_at_fermi_level_per_eV_per_atom": 0.56, "unenhanced_sommerfeld_coefficient_mJ_per_K2_per_mol_of_atoms": 1.33, "density_g_per_cm3": 6.72, "volume_Å3_per_atom": 18.62, "magnetic_order": "none", "dimensions_of_bonding": 3, "is_polar": false, "nearest_neighbours_Å": {"Ag–Al": 2.6, "Zr–Al": 3.05}, "neighbours": {"Zr": "6 Al at 3.05 Å, 6 Ag at 3.05 Å and 2 Zr at 3.17 Å", "Ag": "3 Al at 2.60 Å, 6 Zr at 3.05 Å and 2 Ag at 3.17 Å", "Al": "3 Ag at 2.60 Å, 6 Zr at 3.05 Å and 2 Al at 3.17 Å"}, "lowest_mixture_of_other_formulas": [{"formula": "Zr4Al3", "space_group": "P6/mmm", "share_of_atoms": 0.389, "formation_energy_eV_per_atom": -0.512, "structure_is_from": "the Materials Project"}, {"formula": "Zr2AgAl3", "space_group": "P6_3/mmc", "share_of_atoms": 0.333, "formation_energy_eV_per_atom": -0.51, "structure_is_from": "our own calculations"}, {"formula": "Ag", "share_of_atoms": 0.278}], "energy_above_that_mixture_meV_per_atom": 47}, "notes_on_the_results": {"notes": ["Another structure of this formula, one built by analogy with a form of ZrCuAl, in space group Imma, lies 16 meV per atom below the crystal. That structure has a formation energy of −0.338 eV per atom and 18.3 Å³ per atom, and is listed with 6 atoms in its primitive cell. On its own mesh of k-points, that structure's gap is zero in r²SCAN.", "No lower state came from starting with parallel or opposed spins."]}, "run_times": {"relaxation_and_ground_state": ["The learned potential PET-MAD, first guess at the structure, which DFT may not use (3 atoms): 12 s on 4 vCPUs (AMD EPYC).", "r²SCAN single point, 9 runs: from 6 s (3 atoms, 175 k-points, spin-polarised) to 24 s (6 atoms, 352 k-points, spin-polarised, light settings) on 4 vCPUs (Intel Xeon), summing to 1.7 min.", "r²SCAN relaxation (3 atoms, 972 k-points, 4 steps): 18 s on 4 vCPUs (Intel Xeon).", "r²SCAN relaxation (3 atoms, 4,725 k-points, 5 steps): 22 s on 16 vCPUs (Intel Xeon).", "r²SCAN single point with band energies (3 atoms, 972 k-points, bands at 317 k-points): 15 s on 4 vCPUs (Intel Xeon).", "Together these used 16 vCPU-minutes."]}}